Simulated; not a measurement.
{"formula": "Tl3ScF6", "space_group": "Fm-3m", "property": "quasiparticle band gap", "method": {"name": "G₀W₀ from r²SCAN, without phonons or spin–orbit coupling, but for the values that name the coupling", "program": "dft", "known_error": "In our tests on nine simple compounds of Tl, Pb or Bi, G₀W₀ from r²SCAN was 0.3 eV too wide on average with spin–orbit coupling."}, "notes": ["For the gap with spin–orbit coupling, each band edge is moved as the coupling moves it in r²SCAN.", "Excitons absorb light below this gap: in our calculations on halides by 0.1 eV in a network with a narrow gap, as in PbI₂, and by 0.5 to 2.3 eV where the gap is wide or the complexes are separate, as in NaCl, LiF and Cs₂TiBr₆.", "The DFT code gives the quasiparticle levels, and our own scripts extrapolate them in plane waves and k-points and interpolate them onto a denser mesh of k-points."], "caution": "The crystal's structure or ground state is in some doubt; see the notes after the results.", "values": {"band_gap_eV": 5.46, "gap_type": "indirect", "valence_top_at": "L", "conduction_bottom_at": "W", "least_direct_gap_eV": 5.85, "least_direct_gap_at": "W", "numerical_error_eV": 0.15, "quasiparticle_weight_at_valence_top": 0.8, "quasiparticle_weight_at_conduction_bottom": 0.85, "gap_between_the_same_states_in_r²SCAN_eV": 3.32, "gap_between_the_same_states_with_bare_exchange_eV": 10.3, "band_gap_with_spin_orbit_eV": 5.17, "least_direct_gap_with_spin_orbit_eV": 5.55}, "structure": {"cell": {"a": 9.208}, "sites": [["Tl", "4a", 0, 0, 0], ["Tl", "8c", 0.25, 0.25, 0.25], ["Sc", "4b", 0.5, 0.5, 0.5], ["F", "24e", 0.282, 0, 0]], "relaxed_in": "r²SCAN", "starting_structure": "a calculated one from the Materials Cloud three-dimensional crystals database, as copied in the data set Massive Atomic Diversity"}, "ground_state": {"method": "r²SCAN", "program": "dft", "energy_above_hull_meV_per_atom": 51, "band_gap_eV": 3.32, "band_gap_with_spin_orbit_eV": 3.03, "magnetic_order": "none"}, "notes_on_the_results": {"notes": ["On 27 k-points, with the screening and the empty bands cut off at 100 eV, G₀W₀'s gap is an unconverged 5.12 eV. Extrapolating the mesh, from 16 and 27 points, changes that by 0.00 eV. Extrapolating the basis, by runs with harder PAW files and cutoffs of up to 260 eV on a coarser mesh, and by a remainder that is fitted to higher cutoffs in small cells, changes it by +0.34 eV. An edge lies between the mesh's points, where the correction is interpolated. The numerical error is about ±0.15 eV, mostly from carrying the basis's effect from the coarser mesh to the edge states.", "The remaining notes are on the crystal's structure and ground state.", "The crystal lies 51 meV per atom above another structure of this formula, one from our own calculations in space group C2/c."]}, "run_times": {"this_property": ["G₀W₀@r²SCAN quasiparticle energies with their ground state, 6 runs (10 atoms): from 5 s (4 k-points, 489 bands, 100 eV screening cutoff) to 39 s (4 k-points, 1,916 bands, 260 eV screening cutoff) on 4 vCPUs (Intel Xeon), summing to 88 s.", "r²SCAN single point with band energies (10 atoms, 4×4×4 k-mesh, bands at 4 k-points): 4 s on 4 vCPUs (Intel Xeon).", "r²SCAN+SOC single point with band energies (10 atoms, 4×4×4 k-mesh, with a search for the band edges over many further k-points): 10 s on 16 vCPUs (Intel Xeon).", "Together these used 8.8 vCPU-minutes."]}}